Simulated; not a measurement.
{"formula": "Ba3Pd3Sn", "space_group": "Cmcm", "property": "optical response and colour of a metal", "method": {"name": "r²SCAN", "program": "dft", "known_error": "In our tests on 21 metals, its reflectance near 633 nm missed the measured one by 4 percentage points in the median, but by 19 to 28 in copper, TiN and AuAl₂, and in an earlier test by 38 in VN."}, "notes": ["The spectrum is that of independent particles, without local fields or spin–orbit coupling. The free electrons' damping isn't calculated, but taken as 0.1 eV. The transitions between bands are smeared by 0.1 eV, and their lifetimes, which would smooth peaks and dips, are left out.", "A reflectance is a flat surface's at normal incidence, and the colour is that of its mirror reflection in daylight. They and ε are means over polarisations. The film is free-standing and has that mean ε, and the sunlight is AM1.5G. The sphere is far smaller than the wavelength, and a value for a range is a mean over photon energy.", "The lowest plasmon is taken as the first energy at which ε₁ rises through zero with an ε₂ under 2, or under 5 if that zero is sharp. The strongest peak of energy loss can lie far higher. Over 8 eV ε₁ often grazes zero, so the plasmon can be many eV wide, and another zero could have counted. Its energy hasn't been tested against measurement."], "structure": {"cell": {"a": 4.619, "b": 11.719, "c": 15.063}, "sites": [["Ba", "4c", 0, 0.0019, 0.25], ["Ba", "8f", 0, 0.2804, 0.6033], ["Pd", "4c", 0, 0.3135, 0.25], ["Pd", "8f", 0, 0.433, 0.087], ["Sn", "4a", 0, 0, 0]], "relaxed_in": "r²SCAN", "starting_structure": "a calculated one from the Alexandria database"}, "values": {"unscreened_plasma_energy_of_free_electrons_eV": 2.21, "least_unscreened_plasma_energy_over_polarisations_eV": 1.45, "polarisation_of_plasmon_and_onset": "along a", "lowest_plasmon_eV": 9.21, "interband_onset_eV": null, "reflectance_percent": {"450 nm": 42, "550 nm": 45, "633 nm": 43, "650 nm": 44}, "permittivity_at_633_nm": {"ε1": 0.83, "ε2": 11}, "interband_ε2": {"0.5 eV": 68, "0.75 eV": 36, "1 eV": 24, "1.25 eV": 19, "1.5 eV": 17, "2 eV": 11, "3 eV": 8.4, "5 eV": 4.1}, "colour_CIELAB": {"L*": 72, "a*": -3, "b*": 2, "C*": 3}, "sunlight_absorbed_by_an_opaque_piece_percent": 48, "daylight_through_a_10_nm_film_percent": 37, "width_of_hyperbolic_range_eV": 0.0, "absorption_of_a_small_sphere_in_water_um2_per_um3": {"400 to 700 nm": 24, "700 to 1350 nm": 7.8}, "mean_interband_ε2_from_800_to_2500_nm": 29}, "ground_state": {"method": "r²SCAN", "program": "dft", "energy_above_hull_meV_per_atom": 65, "magnetic_order": "none"}, "notes_on_the_results": {"notes": ["The free electrons' plasma energy is 2.21 eV (3.0 along a, 1.4 along b and 1.8 along c). The plasmon is given for light polarised along a, where the crystal conducts best. That polarisation's ε₁ first rises through zero at 1.95 eV, but with an ε₂ of 9.5 that is too damped to count as a plasmon. The lowest zero that is sharp, or has little loss, is the plasmon at 9.21 eV.", "For light polarised along a, the ε₂ of the transitions between bands is already over 1 at 0.3 eV, the lowest energy that is looked at, so no onset is given. A clear window, in which it stays under 1 just above the plasmon, is looked for only where the plasmon lies under 5 eV.", "At 633 nm, depending on the polarisation, it reflects 41% along a, 44% along b and 43% along c, a contrast of 2 points by the unrounded values.", "The absorption of a small sphere of it in water has no strong, clear peak between 0.5 and 5 eV, but rises to 107 μm² per μm³ by 5 eV. The sphere's plasmon needs ε₁ near −3.5 and a small ε₂.", "From 0.3 eV, the lowest energy that is looked at, to 1.95 eV, ε₁ is negative for one polarisation and positive for another, and that is the widest of several such stretches. But to count as hyperbolic it has to be larger in size than ε₂ in both, and no such range is 0.05 eV wide. Within that stretch it comes nearest at 1.24 eV, where ε is −11 + 15i along a, 9.7 + 16i along b and −5.0 + 26i along c."]}, "run_times": {"this_property": ["r²SCAN single point with independent-particle optics (14 atoms, 180 k-points, 271 bands, k·p interpolation between the k-points): 1.7 min on 16 vCPUs (AMD EPYC)."]}}